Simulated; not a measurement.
{"material": "amorphous Y₀.₇Sr₀.₃O₁.₃₅ on 4H-SiC", "family": "amorphous insulators on GaN and silicon carbide", "design": {"channel": "4H-SiC", "host": "Y", "guest": "Sr", "share": 0.3, "nitrogen": 0}, "what": "one cell of amorphous Y₀.₇Sr₀.₃O₁.₃₅", "formula": "Sr13Y30O58", "method": "Quenched from the melt with the learned potential PET-MAD, which also gave the vibrations, and relaxed with its cell in r²SCAN (our DFT code). The gap with vibrations is from one snapshot, so its difference from the gap at rest is noisy. A gap is at Γ. It passes over one filled level for every 20 anions, and up to as many empty ones that are spread over fewer than ten atoms. The optical permittivity is from r²SCAN in VASP.", "check_against_measurements": {"summary": "Barriers for holes were compared with 18 photoemission values from three groups, mostly of simple oxides on GaN. A change of insulator within one group's values was 0.63 eV off, against 1.03 eV for predicting no change, but among the metal oxides alone it was hardly better than predicting no change. Barriers for electrons failed the same check (1.6 eV off, no better than no change), and oxynitrides, the interface's own dipole and the other properties are unchecked.", "properties": {"barrier for holes": {"bar": "missed, with an error in a change of 0.63 eV, where 0.5 was allowed and predicting no change gives 1.03", "least_change_taken_as_resolved": "0.65 eV"}}, "failed": {"barrier for electrons": "an error in a change of 1.63 eV, against a bar of 0.50 and 1.60 for predicting no change"}}, "known_limit": "Against 12 measured cases on GaN and SiC, ten of this method's conduction edges were within about 0.8 eV, as often high as low. MgO's was about 3 eV too low, and that of an oxide of Al and Ti 1.5 eV too high. So a change in the barrier for electrons between insulators was no better than predicting none.", "caveats": ["By our own rule, a cell is partly crystallised if its cations' strongest Bragg peak is over half a perfect crystal's. Glassy ones have 0.15 to 0.4 of it, and some lie between.", "The hybrid's gaps of these glasses can miss those of real films by about 2 eV either way. Silica's is 9.9 eV against a measured 8.9 (Afanas'ev and Stesmans, 2000), and MgO's barriers on GaN are 2.3 eV for holes and 0.1 for electrons, against a measured 1.2 and 2.8 (Supardan and colleagues, 2019)."], "quench_ps": 13.8, "partly_crystallised": true, "density_g_cm3": 4.785, "optical_permittivity_zz": 3.639, "gap_ev": {"r2scan": 3.352, "hse06": 4.309, "dielectric_dependent_pbe0": 5.256, "dielectric_dependent_pbe0_with_vibrations": 5.044}, "cations": {"Sr": {"anions_around": 5.846, "median_bond_angstrom": 2.509}, "Y": {"anions_around": 5.833, "median_bond_angstrom": 2.274}}, "largest_force_left_ev_angstrom": 0.038, "structure_from_learned_potential": {"lattice_angstrom": [[11.935, 0.0, 0.0], [0.0, 11.935, 0.0], [0.0, 0.0, 11.935]], "sites_fractional": [["Sr", 0.3301, 0.2055, 0.5745], ["Y", 0.632, 0.1471, 0.5319], ["Y", 0.5973, 0.3614, 0.7347], ["O", 0.4134, 0.895, 0.0848], ["Y", 0.8815, 0.444, 0.1269], ["O", 0.0047, 0.4075, 0.5371], ["O", 0.7018, 0.0359, 0.4034], ["Y", 0.1448, 0.6317, 0.9083], ["O", 0.2063, 0.4525, 0.87], ["Y", 0.6722, 0.5833, 0.5783], ["O", 0.454, 0.2458, 0.7294], ["Sr", 0.271, 0.5122, 0.4085], ["Y", 0.1259, 0.4418, 0.6814], ["O", 0.1181, 0.6408, 0.4194], ["O", 0.0694, 0.8567, 0.6024], ["Y", 0.6307, 0.9531, 0.0162], ["O", 0.8921, 0.1982, 0.4147], ["Y", 0.8751, 0.5224, 0.7863], ["Sr", 0.9338, 0.581, 0.4623], ["Sr", 0.0948, 0.6217, 0.2107], ["Y", 0.3093, 0.0459, 0.0584], ["Y", 0.0266, 0.9035, 0.2201], ["O", 0.6027, 0.3855, 0.9147], ["O", 0.3823, 0.1211, 0.2014], ["O", 0.0687, 0.954, 0.3848], ["O", 0.3558, 0.9081, 0.3672], ["O", 0.3991, 0.1325, 0.9341], ["Y", 0.1737, 0.8044, 0.4523], ["Sr", 0.7746, 0.2689, 0.941], ["O", 0.0072, 0.2965, 0.1269], ["Y", 0.1473, 0.3843, 0.0398], ["Y", 0.4959, 0.0676, 0.7891], ["Sr", 0.2213, 0.878, 0.7299], ["O", 0.9448, 0.4915, 0.2855], ["Y", 0.6644, 0.5556, 0.9777], ["O", 0.7749, 0.9127, 0.897], ["Sr", 0.0398, 0.3232, 0.3501], ["Sr", 0.5405, 0.2431, 0.0629], ["O", 0.385, 0.6169, 0.279], ["Y", 0.4112, 0.7557, 0.9559], ["O", 0.4741, 0.1062, 0.4545], ["O", 0.4942, 0.6094, 0.0053], ["Sr", 0.9351, 0.0154, 0.5135], ["O", 0.7654, 0.6735, 0.861], ["O", 0.2801, 0.4999, 0.6054], ["O", 0.1975, 0.2676, 0.7133], ["O", 0.8237, 0.4617, 0.9499], ["Y", 0.3821, 0.6289, 0.67], ["Y", 0.7908, 0.0585, 0.7726], ["O", 0.9171, 0.128, 0.9038], ["O", 0.3369, 0.3422, 0.0453], ["O", 0.3072, 0.7688, 0.5776], ["Y", 0.7217, 0.7176, 0.2312], ["Y", 0.8553, 0.3006, 0.5866], ["Y", 0.0433, 0.2021, 0.7881], ["O", 0.0216, 0.784, 0.8886], ["O", 0.6868, 0.7831, 0.0657], ["Y", 0.014, 0.1313, 0.0586], ["Sr", 0.7076, 0.8403, 0.4848], ["O", 0.9044, 0.0391, 0.1743], ["O", 0.6444, 0.1062, 0.9076], ["O", 0.5922, 0.8358, 0.3097], ["O", 0.5791, 0.7445, 0.6175], ["O", 0.3008, 0.7113, 0.8178], ["O", 0.2167, 0.441, 0.2095], ["O", 0.9313, 0.1369, 0.6629], ["O", 0.241, 0.2622, 0.391], ["Y", 0.3569, 0.7855, 0.2326], ["O", 0.0412, 0.5992, 0.7457], ["Sr", 0.4495, 0.9065, 0.5495], ["Sr", 0.2329, 0.0602, 0.3381], ["O", 0.8285, 0.6668, 0.6313], ["Y", 0.3142, 0.2866, 0.8599], ["O", 0.0411, 0.5359, 0.0338], ["Y", 0.3837, 0.5232, 0.1231], ["O", 0.7243, 0.63, 0.4055], ["O", 0.5289, 0.8784, 0.8661], ["O", 0.617, 0.9966, 0.6614], ["Y", 0.8588, 0.781, 0.9873], ["O", 0.348, 0.0197, 0.6828], ["O", 0.5267, 0.5164, 0.6697], ["Y", 0.5277, 0.0082, 0.3004], ["O", 0.9052, 0.766, 0.1765], ["O", 0.9637, 0.3575, 0.7653], ["O", 0.7562, 0.2973, 0.1619], ["O", 0.2724, 0.6698, 0.0579], ["Y", 0.7875, 0.1425, 0.2649], ["O", 0.1781, 0.8016, 0.2534], ["O", 0.1449, 0.0263, 0.1383], ["Sr", 0.6607, 0.4269, 0.3101], ["O", 0.6814, 0.3177, 0.4838], ["O", 0.7209, 0.5522, 0.1512], ["Y", 0.955, 0.774, 0.7103], ["O", 0.4841, 0.3872, 0.2248], ["O", 0.63, 0.0718, 0.1635], ["O", 0.1566, 0.2032, 0.9488], ["Y", 0.336, 0.2951, 0.239], ["O", 0.758, 0.447, 0.6712], ["O", 0.7141, 0.2144, 0.6983], ["Y", 0.6737, 0.817, 0.7613], ["O", 0.8235, 0.9021, 0.665]]}, "structure_after_r2scan": {"lattice_angstrom": [[11.679, 0.16, -0.53], [0.16, 12.372, 0.275], [-0.53, 0.275, 11.402]], "sites_fractional": [["Sr", 0.3112, 0.187, 0.5887], ["Y", 0.6053, 0.1374, 0.5515], ["Y", 0.6111, 0.3618, 0.69], ["O", 0.33, 0.9024, 0.0217], ["Y", 0.8132, 0.4286, 0.1385], ["O", 0.0155, 0.3821, 0.5544], ["O", 0.6905, 0.0449, 0.4157], ["Y", 0.1608, 0.6408, 0.9086], ["O", 0.2147, 0.4651, 0.8867], ["Y", 0.6922, 0.6246, 0.5908], ["O", 0.4943, 0.2246, 0.6774], ["Sr", 0.3108, 0.5367, 0.4451], ["Y", 0.1398, 0.4412, 0.6917], ["O", 0.1182, 0.6035, 0.4383], ["O", 0.0934, 0.8503, 0.6227], ["Y", 0.7069, 0.9654, 0.0617], ["O", 0.902, 0.1968, 0.4231], ["Y", 0.8965, 0.5138, 0.8066], ["Sr", 0.9276, 0.5547, 0.4716], ["Sr", 0.0703, 0.6035, 0.2103], ["Y", 0.2942, 0.079, 0.0469], ["Y", 0.015, 0.8922, 0.2181], ["O", 0.5632, 0.3653, 0.8775], ["O", 0.3818, 0.133, 0.2025], ["O", 0.0727, 0.9368, 0.3895], ["O", 0.3833, 0.894, 0.3283], ["O", 0.4002, 0.1653, 0.9285], ["Y", 0.1578, 0.7701, 0.4704], ["Sr", 0.7878, 0.2653, 0.9241], ["O", 0.9486, 0.3005, 0.1078], ["Y", 0.0983, 0.3926, 0.0179], ["Y", 0.5044, 0.0704, 0.8138], ["Sr", 0.2046, 0.9038, 0.7966], ["O", 0.9108, 0.4896, 0.28], ["Y", 0.6247, 0.5446, 0.9205], ["O", 0.8084, 0.9009, 0.918], ["Sr", 0.0414, 0.3276, 0.3506], ["Sr", 0.5524, 0.24, 0.0662], ["O", 0.4694, 0.7075, 0.1492], ["Y", 0.4519, 0.7748, 0.9608], ["O", 0.4521, 0.0756, 0.46], ["O", 0.4458, 0.5903, 0.9229], ["Sr", 0.9627, 0.0129, 0.5303], ["O", 0.8002, 0.6789, 0.7895], ["O", 0.3182, 0.4755, 0.653], ["O", 0.2206, 0.2761, 0.7434], ["O", 0.7891, 0.4575, 0.9433], ["Y", 0.3927, 0.6203, 0.7159], ["Y", 0.8157, 0.0536, 0.7852], ["O", 0.9411, 0.1214, 0.9177], ["O", 0.3797, 0.3625, 0.0639], ["O", 0.3301, 0.7115, 0.5469], ["Y", 0.6547, 0.693, 0.1983], ["Y", 0.861, 0.2868, 0.5824], ["Y", 0.0721, 0.2032, 0.8129], ["O", 0.0376, 0.7808, 0.8867], ["O", 0.6705, 0.7122, 0.9928], ["Y", 0.0083, 0.1344, 0.0907], ["Sr", 0.7252, 0.8486, 0.4529], ["O", 0.8765, 0.0326, 0.1739], ["O", 0.674, 0.1042, 0.9312], ["O", 0.6475, 0.8662, 0.2323], ["O", 0.6021, 0.7806, 0.6096], ["O", 0.3042, 0.7397, 0.8218], ["O", 0.1668, 0.413, 0.198], ["O", 0.9587, 0.1376, 0.6774], ["O", 0.2274, 0.2349, 0.3843], ["Y", 0.3088, 0.8006, 0.1842], ["O", 0.0443, 0.5939, 0.7294], ["Sr", 0.4301, 0.8911, 0.5609], ["Sr", 0.2452, 0.0451, 0.3446], ["O", 0.8519, 0.7129, 0.5441], ["Y", 0.3638, 0.3415, 0.8682], ["O", 0.0046, 0.5605, 0.9908], ["Y", 0.4076, 0.5349, 0.1081], ["O", 0.669, 0.6207, 0.3918], ["O", 0.5516, 0.9025, 0.8927], ["O", 0.6315, 0.0104, 0.694], ["Y", 0.8776, 0.736, 0.9759], ["O", 0.3446, 0.0113, 0.7024], ["O", 0.5691, 0.5481, 0.7092], ["Y", 0.5234, 0.0091, 0.2943], ["O", 0.9045, 0.757, 0.1615], ["O", 0.9978, 0.3588, 0.8262], ["O", 0.7136, 0.3001, 0.2065], ["O", 0.2502, 0.6433, 0.0886], ["Y", 0.7765, 0.144, 0.285], ["O", 0.1556, 0.7722, 0.2702], ["O", 0.1429, 0.0087, 0.1486], ["Sr", 0.6244, 0.4317, 0.3394], ["O", 0.6613, 0.3043, 0.5052], ["O", 0.6277, 0.5183, 0.1278], ["Y", 0.9545, 0.7672, 0.6979], ["O", 0.4182, 0.4488, 0.2971], ["O", 0.6277, 0.0845, 0.1701], ["O", 0.156, 0.2104, 0.0029], ["Y", 0.3185, 0.3096, 0.2415], ["O", 0.7887, 0.4632, 0.644], ["O", 0.7481, 0.2271, 0.7218], ["Y", 0.6813, 0.8413, 0.7754], ["O", 0.8396, 0.9144, 0.6683]]}, "run_times": ["r²SCAN and HSE06 on the channel's crystal in our DFT code (8 atoms): 8 s on 16 vCPUs (Intel Xeon).", "melt, quench and vibrations of the glass with PET-MAD, 6 runs (101 atoms): 2,363 to 3,747 s each on 4 vCPUs (AMD EPYC).", "r²SCAN relaxation of the glass in our DFT code, 6 runs (101 atoms): 216 to 734 s each on 16 vCPUs (Intel Xeon).", "levels of the glass in our DFT code, once with HSE06 and twice with dielectric-dependent PBE0, 6 runs (101 atoms): 351 to 539 s each on 16 vCPUs (Intel Xeon).", "melt and quench of the insulator on the channel with PET-MAD, 10 runs (274 atoms): 1,150 to 2,114 s each on 16 vCPUs (AMD EPYC, Intel Xeon).", "r²SCAN relaxation of the stack in our DFT code, 10 runs (370 atoms): 335 to 698 s each on 16 vCPUs (Intel Xeon)."]}